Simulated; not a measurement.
{"material": "amorphous Al₀.₉Si₀.₁O₁.₅₅ on GaN", "family": "amorphous insulators on GaN and silicon carbide", "design": {"channel": "GaN", "host": "Al", "guest": "Si", "share": 0.1, "nitrogen": 0}, "what": "one periodic stack of amorphous Al₀.₉Si₀.₁O₁.₅₅ and GaN(0001), with two interfaces", "formula": "Al46Ga120H18N120O88Si5", "method": "Quenched from the melt with the learned potential PET-MAD, and partly relaxed in r²SCAN with the channel's inner planes held. The barriers use this stack's line-up, HSE06 edges for the channel, and dielectric-dependent PBE0 edges for the vibrating glass. The channel is two mirrored halves, whose backs are capped with hydrogen and face each other across a gap.", "check_against_measurements": {"summary": "Barriers for holes were compared with 18 photoemission values from three groups, mostly of simple oxides on GaN. A change of insulator within one group's values was 0.63 eV off, against 1.03 eV for predicting no change, but among the metal oxides alone it was hardly better than predicting no change. Barriers for electrons failed the same check (1.6 eV off, no better than no change), and oxynitrides, the interface's own dipole and the other properties are unchecked.", "properties": {"barrier for holes": {"bar": "missed, with an error in a change of 0.63 eV, where 0.5 was allowed and predicting no change gives 1.03", "least_change_taken_as_resolved": "0.65 eV"}}, "failed": {"barrier for electrons": "an error in a change of 1.63 eV, against a bar of 0.50 and 1.60 for predicting no change"}}, "caveats": ["The hybrid's gaps of these glasses can miss those of real films by about 2 eV either way. Silica's is 9.9 eV against a measured 8.9 (Afanas'ev and Stesmans, 2000), and MgO's barriers on GaN are 2.3 eV for holes and 0.1 for electrons, against a measured 1.2 and 2.8 (Supardan and colleagues, 2019)."], "caution": "Some of these results are doubtful; see the notes after them.", "against_photoemission": "This very pair wasn't compared. In the check's Al₂O₃ on GaN, the insulator's conduction edge over the channel's valence edge is 0.13 eV above the median of 3 series of measurements (whose values span 0.8 eV), and the barrier for holes is within 0.1 eV of the median of 2 series of measurements (whose values span 0.8 eV). This design may miss by another amount.", "quench_ps": 13.8, "barriers_ev": {"electrons": 1.922, "holes": 2.426}, "r2scan_gap_at_one_k_point_ev": 1.822, "largest_force_left_ev_angstrom": 0.047, "structure_from_learned_potential": {"lattice_angstrom": [[9.567, 5.524, 0.0], [-9.567, 5.524, 0.0], [0.0, 0.0, 46.488]], "sites_fractional": [["Ga", 0.0037, 0.5038, 0.605], ["Ga", 0.1668, 0.8323, 0.6015], ["Ga", 0.0037, 0.0016, 0.6038], ["Ga", 0.1682, 0.3367, 0.6041], ["Ga", 0.3331, 0.6647, 0.6034], ["Ga", 0.3351, 0.1697, 0.602], ["Ga", 0.5081, 0.5003, 0.6072], ["Ga", 0.6669, 0.8338, 0.6044], ["Ga", 0.5, 0.9994, 0.6013], ["Ga", 0.6649, 0.333, 0.6049], ["Ga", 0.8346, 0.6693, 0.6018], ["Ga", 0.8293, 0.1637, 0.6056], ["N", 0.1683, 0.6658, 0.5885], ["N", 0.3338, 0.0007, 0.5895], ["N", 0.1672, 0.1705, 0.5895], ["N", 0.3392, 0.5006, 0.5914], ["N", 0.499, 0.8314, 0.5893], ["N", 0.5019, 0.3352, 0.5891], ["N", 0.667, 0.669, 0.5902], ["N", 0.8353, 0.0007, 0.5905], ["N", 0.666, 0.1672, 0.59], ["N", 0.835, 0.499, 0.5904], ["N", 0.0025, 0.8357, 0.589], ["N", 0.9973, 0.3323, 0.5917], ["Ga", 0.1667, 0.6659, 0.5473], ["Ga", 0.3335, 0.0003, 0.5473], ["Ga", 0.1665, 0.1673, 0.5478], ["Ga", 0.3351, 0.4999, 0.5487], ["Ga", 0.4999, 0.8324, 0.5476], ["Ga", 0.5009, 0.3346, 0.5479], ["Ga", 0.6657, 0.6665, 0.5482], ["Ga", 0.8335, 0.0002, 0.5484], ["Ga", 0.6672, 0.1677, 0.5479], ["Ga", 0.8336, 0.4991, 0.5483], ["Ga", 0.0001, 0.8339, 0.5473], ["Ga", 0.9993, 0.3331, 0.5487], ["N", 0.0, 0.5, 0.5339], ["N", 0.1667, 0.8333, 0.5339], ["N", 0.0, 0.0, 0.5339], ["N", 0.1667, 0.3333, 0.5339], ["N", 0.3333, 0.6667, 0.5339], ["N", 0.3333, 0.1667, 0.5339], ["N", 0.5, 0.5, 0.5339], ["N", 0.6667, 0.8333, 0.5339], ["N", 0.5, 0.0, 0.5339], ["N", 0.6667, 0.3333, 0.5339], ["N", 0.8333, 0.6667, 0.5339], ["N", 0.8333, 0.1667, 0.5339], ["Ga", 0.0, 0.5, 0.4918], ["Ga", 0.1667, 0.8333, 0.4918], ["Ga", 0.0, 0.0, 0.4918], ["Ga", 0.1667, 0.3333, 0.4918], ["Ga", 0.3333, 0.6667, 0.4918], ["Ga", 0.3333, 0.1667, 0.4918], ["Ga", 0.5, 0.5, 0.4918], ["Ga", 0.6667, 0.8333, 0.4918], ["Ga", 0.5, 0.0, 0.4918], ["Ga", 0.6667, 0.3333, 0.4918], ["Ga", 0.8333, 0.6667, 0.4918], ["Ga", 0.8333, 0.1667, 0.4918], ["N", 0.1667, 0.6667, 0.478], ["N", 0.3333, 1.0, 0.478], ["N", 0.1667, 0.1667, 0.478], ["N", 0.3333, 0.5, 0.478], ["N", 0.5, 0.8333, 0.478], ["N", 0.5, 0.3333, 0.478], ["N", 0.6667, 0.6667, 0.478], ["N", 0.8333, 1.0, 0.478], ["N", 0.6667, 0.1667, 0.478], ["N", 0.8333, 0.5, 0.478], ["N", 0.0, 0.8333, 0.478], ["N", 1.0, 0.3333, 0.478], ["Ga", 0.1667, 0.6667, 0.4359], ["Ga", 0.3333, 1.0, 0.4359], ["Ga", 0.1667, 0.1667, 0.4359], ["Ga", 0.3333, 0.5, 0.4359], ["Ga", 0.5, 0.8333, 0.4359], ["Ga", 0.5, 0.3333, 0.4359], ["Ga", 0.6667, 0.6667, 0.4359], ["Ga", 0.8333, 1.0, 0.4359], ["Ga", 0.6667, 0.1667, 0.4359], ["Ga", 0.8333, 0.5, 0.4359], ["Ga", 0.0, 0.8333, 0.4359], ["Ga", 1.0, 0.3333, 0.4359], ["N", 0.0, 0.5, 0.4222], ["N", 0.1667, 0.8333, 0.4222], ["N", 0.0, 0.0, 0.4222], ["N", 0.1667, 0.3333, 0.4222], ["N", 0.3333, 0.6667, 0.4222], ["N", 0.3333, 0.1667, 0.4222], ["N", 0.5, 0.5, 0.4222], ["N", 0.6667, 0.8333, 0.4222], ["N", 0.5, 0.0, 0.4222], ["N", 0.6667, 0.3333, 0.4222], ["N", 0.8333, 0.6667, 0.4222], ["N", 0.8333, 0.1667, 0.4222], ["Ga", 0.0, 0.5, 0.3801], ["Ga", 0.1667, 0.8333, 0.3801], ["Ga", 0.0, 0.0, 0.3801], ["Ga", 0.1667, 0.3333, 0.3801], ["Ga", 0.3333, 0.6667, 0.3801], ["Ga", 0.3333, 0.1667, 0.3801], ["Ga", 0.5, 0.5, 0.3801], ["Ga", 0.6667, 0.8333, 0.3801], ["Ga", 0.5, 0.0, 0.3801], ["Ga", 0.6667, 0.3333, 0.3801], ["Ga", 0.8333, 0.6667, 0.3801], ["Ga", 0.8333, 0.1667, 0.3801], ["N", 0.1667, 0.6667, 0.3663], ["N", 0.3333, 1.0, 0.3663], ["N", 0.1667, 0.1667, 0.3663], ["N", 0.3333, 0.5, 0.3663], ["N", 0.5, 0.8333, 0.3663], ["N", 0.5, 0.3333, 0.3663], ["N", 0.6667, 0.6667, 0.3663], ["N", 0.8333, 1.0, 0.3663], ["N", 0.6667, 0.1667, 0.3663], ["N", 0.8333, 0.5, 0.3663], ["N", 0.0, 0.8333, 0.3663], ["N", 1.0, 0.3333, 0.3663], ["H", 0.3333, 1.0, 0.3444], ["H", 0.1667, 0.1667, 0.3444], ["H", 0.3333, 0.5, 0.3444], ["H", 0.5, 0.8333, 0.3444], ["H", 0.6667, 0.6667, 0.3444], ["H", 0.6667, 0.1667, 0.3444], ["H", 0.8333, 0.5, 0.3444], ["H", 0.0, 0.8333, 0.3444], ["H", 1.0, 0.3333, 0.3444], ["Ga", 0.0045, 0.4992, 0.0001], ["Ga", 0.1719, 0.8316, 0.0028], ["Ga", 0.009, 0.9989, 0.003], ["Ga", 0.1668, 0.3274, 0.9981], ["Ga", 0.335, 0.6627, 0.0016], ["Ga", 0.338, 0.1676, 0.9992], ["Ga", 0.5034, 0.4966, 0.9969], ["Ga", 0.669, 0.8326, 0.0007], ["Ga", 0.5032, 0.9988, 0.0019], ["Ga", 0.6727, 0.3367, 0.9978], ["Ga", 0.837, 0.6636, 0.0008], ["Ga", 0.8359, 0.1663, 0.0009], ["N", 0.1696, 0.6649, 0.0147], ["N", 0.3361, 0.9993, 0.0144], ["N", 0.1733, 0.1669, 0.0146], ["N", 0.3353, 0.4949, 0.0124], ["N", 0.5032, 0.8313, 0.0146], ["N", 0.5051, 0.3326, 0.0129], ["N", 0.6698, 0.6663, 0.0126], ["N", 0.8381, 0.9979, 0.0136], ["N", 0.6683, 0.1684, 0.0134], ["N", 0.8373, 0.4982, 0.014], ["N", 0.0036, 0.8293, 0.015], ["N", 0.0026, 0.3324, 0.0135], ["Ga", 0.1667, 0.666, 0.0565], ["Ga", 0.3337, 0.0008, 0.0563], ["Ga", 0.1686, 0.1678, 0.0561], ["Ga", 0.3338, 0.4982, 0.0549], ["Ga", 0.5003, 0.833, 0.0564], ["Ga", 0.5011, 0.3335, 0.0549], ["Ga", 0.6664, 0.6659, 0.0553], ["Ga", 0.8336, 0.9997, 0.056], ["Ga", 0.667, 0.1681, 0.0556], ["Ga", 0.8335, 0.4991, 0.0557], ["Ga", 0.0001, 0.8324, 0.0567], ["Ga", 0.001, 0.3335, 0.0555], ["N", 0.0, 0.5, 0.0696], ["N", 0.1667, 0.8333, 0.0696], ["N", 0.0, 0.0, 0.0696], ["N", 0.1667, 0.3333, 0.0696], ["N", 0.3333, 0.6667, 0.0696], ["N", 0.3333, 0.1667, 0.0696], ["N", 0.5, 0.5, 0.0696], ["N", 0.6667, 0.8333, 0.0696], ["N", 0.5, 0.0, 0.0696], ["N", 0.6667, 0.3333, 0.0696], ["N", 0.8333, 0.6667, 0.0696], ["N", 0.8333, 0.1667, 0.0696], ["Ga", 0.0, 0.5, 0.1117], ["Ga", 0.1667, 0.8333, 0.1117], ["Ga", 0.0, 0.0, 0.1117], ["Ga", 0.1667, 0.3333, 0.1117], ["Ga", 0.3333, 0.6667, 0.1117], ["Ga", 0.3333, 0.1667, 0.1117], ["Ga", 0.5, 0.5, 0.1117], ["Ga", 0.6667, 0.8333, 0.1117], ["Ga", 0.5, 0.0, 0.1117], ["Ga", 0.6667, 0.3333, 0.1117], ["Ga", 0.8333, 0.6667, 0.1117], ["Ga", 0.8333, 0.1667, 0.1117], ["N", 0.1667, 0.6667, 0.1255], ["N", 0.3333, 1.0, 0.1255], ["N", 0.1667, 0.1667, 0.1255], ["N", 0.3333, 0.5, 0.1255], ["N", 0.5, 0.8333, 0.1255], ["N", 0.5, 0.3333, 0.1255], ["N", 0.6667, 0.6667, 0.1255], ["N", 0.8333, 1.0, 0.1255], ["N", 0.6667, 0.1667, 0.1255], ["N", 0.8333, 0.5, 0.1255], ["N", 0.0, 0.8333, 0.1255], ["N", 1.0, 0.3333, 0.1255], ["Ga", 0.1667, 0.6667, 0.1676], ["Ga", 0.3333, 1.0, 0.1676], ["Ga", 0.1667, 0.1667, 0.1676], ["Ga", 0.3333, 0.5, 0.1676], ["Ga", 0.5, 0.8333, 0.1676], ["Ga", 0.5, 0.3333, 0.1676], ["Ga", 0.6667, 0.6667, 0.1676], ["Ga", 0.8333, 1.0, 0.1676], ["Ga", 0.6667, 0.1667, 0.1676], ["Ga", 0.8333, 0.5, 0.1676], ["Ga", 0.0, 0.8333, 0.1676], ["Ga", 1.0, 0.3333, 0.1676], ["N", 0.0, 0.5, 0.1814], ["N", 0.1667, 0.8333, 0.1814], ["N", 0.0, 0.0, 0.1814], ["N", 0.1667, 0.3333, 0.1814], ["N", 0.3333, 0.6667, 0.1814], ["N", 0.3333, 0.1667, 0.1814], ["N", 0.5, 0.5, 0.1814], ["N", 0.6667, 0.8333, 0.1814], ["N", 0.5, 0.0, 0.1814], ["N", 0.6667, 0.3333, 0.1814], ["N", 0.8333, 0.6667, 0.1814], ["N", 0.8333, 0.1667, 0.1814], ["Ga", 0.0, 0.5, 0.2235], ["Ga", 0.1667, 0.8333, 0.2235], ["Ga", 0.0, 0.0, 0.2235], ["Ga", 0.1667, 0.3333, 0.2235], ["Ga", 0.3333, 0.6667, 0.2235], ["Ga", 0.3333, 0.1667, 0.2235], ["Ga", 0.5, 0.5, 0.2235], ["Ga", 0.6667, 0.8333, 0.2235], ["Ga", 0.5, 0.0, 0.2235], ["Ga", 0.6667, 0.3333, 0.2235], ["Ga", 0.8333, 0.6667, 0.2235], ["Ga", 0.8333, 0.1667, 0.2235], ["N", 0.1667, 0.6667, 0.2372], ["N", 0.3333, 1.0, 0.2372], ["N", 0.1667, 0.1667, 0.2372], ["N", 0.3333, 0.5, 0.2372], ["N", 0.5, 0.8333, 0.2372], ["N", 0.5, 0.3333, 0.2372], ["N", 0.6667, 0.6667, 0.2372], ["N", 0.8333, 1.0, 0.2372], ["N", 0.6667, 0.1667, 0.2372], ["N", 0.8333, 0.5, 0.2372], ["N", 0.0, 0.8333, 0.2372], ["N", 1.0, 0.3333, 0.2372], ["H", 0.3333, 1.0, 0.2592], ["H", 0.1667, 0.1667, 0.2592], ["H", 0.3333, 0.5, 0.2592], ["H", 0.5, 0.8333, 0.2592], ["H", 0.6667, 0.6667, 0.2592], ["H", 0.6667, 0.1667, 0.2592], ["H", 0.8333, 0.5, 0.2592], ["H", 0.0, 0.8333, 0.2592], ["H", 1.0, 0.3333, 0.2592], ["Al", 0.0357, 0.7496, 0.8864], ["O", 0.458, 0.3164, 0.9078], ["O", 0.4209, 0.5143, 0.8734], ["O", 0.172, 0.3474, 0.645], ["Si", 0.8682, 0.1641, 0.7583], ["Al", 0.3246, 0.8225, 0.6551], ["O", 0.3443, 0.7778, 0.9166], ["O", 0.6154, 0.7893, 0.8319], ["Al", 0.1558, 0.4274, 0.7507], ["O", 0.7112, 0.7062, 0.8751], ["Al", 0.933, 0.4678, 0.7019], ["O", 0.3314, 0.1924, 0.8625], ["Al", 0.1801, 0.6716, 0.9413], ["O", 0.6953, 0.4286, 0.7847], ["O", 0.7211, 0.9717, 0.7591], ["O", 0.8047, 0.1391, 0.9624], ["O", 0.566, 0.7523, 0.7216], ["O", 0.3258, 0.8462, 0.6937], ["O", 0.6285, 0.2186, 0.8265], ["O", 0.1823, 0.838, 0.9584], ["Al", 0.3758, 0.7221, 0.719], ["Al", 0.7367, 0.5668, 0.8774], ["Al", 0.5818, 0.0318, 0.7625], ["Al", 0.2814, 0.3607, 0.8112], ["Si", 0.9693, 0.1253, 0.8121], ["O", 0.7491, 0.1983, 0.7718], ["O", 0.6541, 0.8544, 0.6435], ["O", 0.3475, 0.1473, 0.9601], ["O", 0.199, 0.8256, 0.8698], ["O", 0.7951, 0.2388, 0.8755], ["O", 0.0836, 0.758, 0.8197], ["O", 0.4735, 0.9703, 0.962], ["O", 0.1723, 0.8382, 0.7473], ["O", 0.5599, 0.9614, 0.7991], ["O", 0.3314, 0.1821, 0.6412], ["Al", 0.0013, 0.6808, 0.659], ["O", 0.5288, 0.704, 0.7764], ["O", 0.5409, 0.9947, 0.867], ["Al", 0.3674, 0.8727, 0.8841], ["O", 0.7063, 0.382, 0.9583], ["Al", 0.4533, 0.6518, 0.8502], ["O", 0.792, 0.3832, 0.7278], ["O", 0.173, 0.8166, 0.6416], ["O", 0.9775, 0.3533, 0.7568], ["O", 0.4578, 0.4967, 0.7373], ["O", 0.3114, 0.5682, 0.6947], ["Al", 0.2924, 0.1109, 0.8273], ["O", 0.4906, 0.9652, 0.643], ["O", 0.9792, 0.1422, 0.7771], ["O", 0.7286, 0.6763, 0.7538], ["O", 0.0214, 0.5287, 0.9607], ["Al", 0.3113, 0.1468, 0.8996], ["O", 0.8684, 0.1322, 0.7236], ["O", 0.3136, 0.6643, 0.6439], ["O", 0.0416, 0.9845, 0.9638], ["O", 0.3384, 0.3101, 0.6833], ["O", 0.4947, 0.1571, 0.6883], ["Al", 0.451, 0.3783, 0.8718], ["O", 0.9538, 0.5847, 0.7697], ["O", 0.548, 0.4959, 0.6453], ["O", 0.8445, 0.6905, 0.8108], ["O", 0.0469, 0.8317, 0.6862], ["Al", 0.7773, 0.8452, 0.851], ["O", 0.6231, 0.9857, 0.6911], ["O", 0.8199, 0.9905, 0.8744], ["O", 0.866, 0.9427, 0.8143], ["Si", 0.6476, 0.9873, 0.6554], ["O", 0.0142, 0.3732, 0.6877], ["Al", 0.0169, 0.8302, 0.9467], ["Al", 0.9745, 0.9427, 0.6777], ["Al", 0.3447, 0.6127, 0.7881], ["O", 0.8641, 0.5427, 0.6798], ["Al", 0.5909, 0.352, 0.8166], ["O", 0.3295, 0.6815, 0.9623], ["O", 0.1355, 0.2822, 0.9605], ["O", 0.1761, 0.3316, 0.7244], ["Al", 0.3463, 0.0013, 0.9467], ["Al", 0.2505, 0.7943, 0.8323], ["O", 0.0903, 0.6224, 0.7077], ["Al", 0.4798, 0.0129, 0.7084], ["Al", 0.6153, 0.2911, 0.7139], ["O", 0.3597, 0.7467, 0.8545], ["O", 0.9059, 0.6124, 0.8651], ["O", 0.2532, 0.6186, 0.7503], ["O", 0.2576, 0.7066, 0.7988], ["Al", 0.8123, 0.2782, 0.8392], ["O", 0.3728, 0.5421, 0.8207], ["O", 0.9725, 0.8911, 0.8582], ["Si", 0.7575, 0.0077, 0.9422], ["Al", 0.1694, 0.4993, 0.6635], ["Al", 0.1481, 0.7008, 0.7685], ["O", 0.1382, 0.0239, 0.8091], ["O", 0.5239, 0.4938, 0.9588], ["Al", 0.8723, 0.5308, 0.9405], ["Al", 0.8352, 0.3898, 0.7665], ["Al", 0.1441, 0.7977, 0.7114], ["O", 0.8229, 0.888, 0.6962], ["O", 0.0742, 0.1222, 0.6887], ["Al", 0.8048, 0.6111, 0.7764], ["O", 0.8997, 0.0303, 0.9268], ["Al", 0.4783, 0.8291, 0.9435], ["Al", 0.3453, 0.4315, 0.7073], ["O", 0.6496, 0.856, 0.9597], ["O", 0.6404, 0.9804, 0.9178], ["Al", 0.9628, 0.9777, 0.8921], ["O", 0.7768, 0.1314, 0.6442], ["O", 0.896, 0.4361, 0.8208], ["O", 0.3547, 0.9875, 0.8268], ["O", 0.6481, 0.3378, 0.644], ["Al", 0.7106, 0.0631, 0.883], ["O", 0.8508, 0.6728, 0.6411], ["O", 0.4593, 0.8932, 0.7385], ["O", 0.1201, 0.236, 0.8261], ["O", 0.4029, 0.2882, 0.8117], ["O", 0.9877, 0.8467, 0.9105], ["Al", 0.1943, 0.2006, 0.659], ["Al", 0.4784, 0.2927, 0.6653], ["O", 0.3497, 0.0154, 0.909], ["Al", 0.0238, 0.2331, 0.7033], ["O", 0.2483, 0.4257, 0.7799], ["Al", 0.9994, 0.8698, 0.8204], ["Al", 0.5832, 0.4127, 0.936], ["O", 0.0377, 0.6485, 0.9174], ["Al", 0.7099, 0.5119, 0.6611], ["O", 0.6136, 0.4346, 0.8522], ["O", 0.8809, 0.6771, 0.9616], ["O", 0.0424, 0.5401, 0.6443], ["Si", 0.576, 0.6504, 0.746], ["Al", 0.0774, 0.1329, 0.9417], ["Al", 0.5309, 0.0366, 0.8302], ["Al", 0.9304, 0.6018, 0.8279], ["O", 0.14, 0.1167, 0.9073], ["O", 0.7376, 0.5105, 0.9134], ["O", 0.8517, 0.1585, 0.8237], ["O", 0.6037, 0.4173, 0.6931], ["O", 0.548, 0.1418, 0.7384], ["Al", 0.7221, 0.9312, 0.7163], ["O", 0.0403, 0.0226, 0.6425], ["Al", 0.6561, 0.8676, 0.7961]]}, "structure_after_r2scan": {"lattice_angstrom": [[9.567, 5.524, 0.0], [-9.567, 5.524, 0.0], [0.0, 0.0, 46.488]], "sites_fractional": [["Ga", 0.9991, 0.5024, 0.6046], ["Ga", 0.1624, 0.8306, 0.6018], ["Ga", 0.0002, 0.0012, 0.6036], ["Ga", 0.164, 0.3363, 0.604], ["Ga", 0.3295, 0.6638, 0.6035], ["Ga", 0.3311, 0.1695, 0.6018], ["Ga", 0.5035, 0.4995, 0.6066], ["Ga", 0.6634, 0.833, 0.6043], ["Ga", 0.4965, 0.9988, 0.6012], ["Ga", 0.6608, 0.3326, 0.6048], ["Ga", 0.8317, 0.6689, 0.6018], ["Ga", 0.8257, 0.1628, 0.6053], ["N", 0.165, 0.6652, 0.5885], ["N", 0.3301, 0.9999, 0.5898], ["N", 0.1636, 0.1703, 0.5893], ["N", 0.3351, 0.5, 0.5912], ["N", 0.4957, 0.8308, 0.5893], ["N", 0.498, 0.3344, 0.5889], ["N", 0.6641, 0.6686, 0.5901], ["N", 0.8318, 0.0, 0.5905], ["N", 0.6626, 0.1668, 0.59], ["N", 0.8312, 0.4984, 0.5902], ["N", 0.9997, 0.8355, 0.589], ["N", 0.9937, 0.3314, 0.5915], ["Ga", 0.1665, 0.666, 0.5474], ["Ga", 0.3329, 0.0002, 0.5474], ["Ga", 0.1661, 0.1675, 0.5477], ["Ga", 0.3345, 0.4999, 0.5486], ["Ga", 0.4994, 0.8322, 0.5476], ["Ga", 0.5005, 0.3344, 0.5478], ["Ga", 0.6655, 0.6667, 0.5482], ["Ga", 0.8331, 0.0001, 0.5484], ["Ga", 0.6668, 0.1677, 0.5479], ["Ga", 0.8331, 0.4992, 0.5482], ["Ga", 0.9999, 0.8339, 0.5473], ["Ga", 0.9988, 0.3329, 0.5486], ["N", 0.0, 0.5, 0.5339], ["N", 0.1667, 0.8333, 0.5339], ["N", 0.0, 0.0, 0.5339], ["N", 0.1667, 0.3333, 0.5339], ["N", 0.3333, 0.6667, 0.5339], ["N", 0.3333, 0.1667, 0.5339], ["N", 0.5, 0.5, 0.5339], ["N", 0.6667, 0.8333, 0.5339], ["N", 0.5, 0.0, 0.5339], ["N", 0.6667, 0.3333, 0.5339], ["N", 0.8333, 0.6667, 0.5339], ["N", 0.8333, 0.1667, 0.5339], ["Ga", 0.0, 0.5, 0.4918], ["Ga", 0.1667, 0.8333, 0.4918], ["Ga", 0.0, 0.0, 0.4918], ["Ga", 0.1667, 0.3333, 0.4918], ["Ga", 0.3333, 0.6667, 0.4918], ["Ga", 0.3333, 0.1667, 0.4918], ["Ga", 0.5, 0.5, 0.4918], ["Ga", 0.6667, 0.8333, 0.4918], ["Ga", 0.5, 0.0, 0.4918], ["Ga", 0.6667, 0.3333, 0.4918], ["Ga", 0.8333, 0.6667, 0.4918], ["Ga", 0.8333, 0.1667, 0.4918], ["N", 0.1667, 0.6667, 0.478], ["N", 0.3333, 1.0, 0.478], ["N", 0.1667, 0.1667, 0.478], ["N", 0.3333, 0.5, 0.478], ["N", 0.5, 0.8333, 0.478], ["N", 0.5, 0.3333, 0.478], ["N", 0.6667, 0.6667, 0.478], ["N", 0.8333, 1.0, 0.478], ["N", 0.6667, 0.1667, 0.478], ["N", 0.8333, 0.5, 0.478], ["N", 0.0, 0.8333, 0.478], ["N", 1.0, 0.3333, 0.478], ["Ga", 0.1667, 0.6667, 0.4359], ["Ga", 0.3333, 1.0, 0.4359], ["Ga", 0.1667, 0.1667, 0.4359], ["Ga", 0.3333, 0.5, 0.4359], ["Ga", 0.5, 0.8333, 0.4359], ["Ga", 0.5, 0.3333, 0.4359], ["Ga", 0.6667, 0.6667, 0.4359], ["Ga", 0.8333, 1.0, 0.4359], ["Ga", 0.6667, 0.1667, 0.4359], ["Ga", 0.8333, 0.5, 0.4359], ["Ga", 0.0, 0.8333, 0.4359], ["Ga", 1.0, 0.3333, 0.4359], ["N", 0.0, 0.5, 0.4222], ["N", 0.1667, 0.8333, 0.4222], ["N", 0.0, 0.0, 0.4222], ["N", 0.1667, 0.3333, 0.4222], ["N", 0.3333, 0.6667, 0.4222], ["N", 0.3333, 0.1667, 0.4222], ["N", 0.5, 0.5, 0.4222], ["N", 0.6667, 0.8333, 0.4222], ["N", 0.5, 0.0, 0.4222], ["N", 0.6667, 0.3333, 0.4222], ["N", 0.8333, 0.6667, 0.4222], ["N", 0.8333, 0.1667, 0.4222], ["Ga", 0.0, 0.5, 0.3801], ["Ga", 0.1667, 0.8333, 0.3801], ["Ga", 0.0, 0.0, 0.3801], ["Ga", 0.1667, 0.3333, 0.3801], ["Ga", 0.3333, 0.6667, 0.3801], ["Ga", 0.3333, 0.1667, 0.3801], ["Ga", 0.5, 0.5, 0.3801], ["Ga", 0.6667, 0.8333, 0.3801], ["Ga", 0.5, 0.0, 0.3801], ["Ga", 0.6667, 0.3333, 0.3801], ["Ga", 0.8333, 0.6667, 0.3801], ["Ga", 0.8333, 0.1667, 0.3801], ["N", 0.1667, 0.6667, 0.3663], ["N", 0.3333, 1.0, 0.3663], ["N", 0.1667, 0.1667, 0.3663], ["N", 0.3333, 0.5, 0.3663], ["N", 0.5, 0.8333, 0.3663], ["N", 0.5, 0.3333, 0.3663], ["N", 0.6667, 0.6667, 0.3663], ["N", 0.8333, 1.0, 0.3663], ["N", 0.6667, 0.1667, 0.3663], ["N", 0.8333, 0.5, 0.3663], ["N", 0.0, 0.8333, 0.3663], ["N", 1.0, 0.3333, 0.3663], ["H", 0.3333, 1.0, 0.3444], ["H", 0.1667, 0.1667, 0.3444], ["H", 0.3333, 0.5, 0.3444], ["H", 0.5, 0.8333, 0.3444], ["H", 0.6667, 0.6667, 0.3444], ["H", 0.6667, 0.1667, 0.3444], ["H", 0.8333, 0.5, 0.3444], ["H", 0.0, 0.8333, 0.3444], ["H", 1.0, 0.3333, 0.3444], ["Ga", 0.0034, 0.5009, 0.9993], ["Ga", 0.1712, 0.8336, 0.0026], ["Ga", 0.0082, 0.0001, 0.0026], ["Ga", 0.1657, 0.3285, 0.9981], ["Ga", 0.3336, 0.664, 0.0011], ["Ga", 0.3374, 0.1693, 0.9993], ["Ga", 0.5022, 0.4982, 0.9969], ["Ga", 0.6679, 0.8341, 0.0005], ["Ga", 0.5022, 0.0003, 0.0016], ["Ga", 0.6718, 0.3387, 0.9975], ["Ga", 0.8362, 0.6656, 0.001], ["Ga", 0.8346, 0.168, 0.0008], ["N", 0.1684, 0.6664, 0.0144], ["N", 0.3356, 0.0007, 0.0144], ["N", 0.1724, 0.1678, 0.0146], ["N", 0.3342, 0.4966, 0.0123], ["N", 0.5022, 0.8327, 0.0143], ["N", 0.5047, 0.3344, 0.013], ["N", 0.669, 0.6681, 0.0126], ["N", 0.8375, 0.9995, 0.0134], ["N", 0.6672, 0.17, 0.0133], ["N", 0.8368, 0.4998, 0.0138], ["N", 0.0035, 0.8312, 0.015], ["N", 0.0016, 0.3343, 0.0133], ["Ga", 0.1664, 0.6661, 0.0562], ["Ga", 0.3337, 0.001, 0.0562], ["Ga", 0.1685, 0.1679, 0.056], ["Ga", 0.3336, 0.4986, 0.0549], ["Ga", 0.5001, 0.8332, 0.0562], ["Ga", 0.5011, 0.3337, 0.0549], ["Ga", 0.6663, 0.6662, 0.0553], ["Ga", 0.8337, 0.9999, 0.0559], ["Ga", 0.6666, 0.1683, 0.0555], ["Ga", 0.8335, 0.4991, 0.0556], ["Ga", 0.0002, 0.8327, 0.0566], ["Ga", 0.0009, 0.334, 0.0554], ["N", 0.0, 0.5, 0.0696], ["N", 0.1667, 0.8333, 0.0696], ["N", 0.0, 0.0, 0.0696], ["N", 0.1667, 0.3333, 0.0696], ["N", 0.3333, 0.6667, 0.0696], ["N", 0.3333, 0.1667, 0.0696], ["N", 0.5, 0.5, 0.0696], ["N", 0.6667, 0.8333, 0.0696], ["N", 0.5, 0.0, 0.0696], ["N", 0.6667, 0.3333, 0.0696], ["N", 0.8333, 0.6667, 0.0696], ["N", 0.8333, 0.1667, 0.0696], ["Ga", 0.0, 0.5, 0.1117], ["Ga", 0.1667, 0.8333, 0.1117], ["Ga", 0.0, 0.0, 0.1117], ["Ga", 0.1667, 0.3333, 0.1117], ["Ga", 0.3333, 0.6667, 0.1117], ["Ga", 0.3333, 0.1667, 0.1117], ["Ga", 0.5, 0.5, 0.1117], ["Ga", 0.6667, 0.8333, 0.1117], ["Ga", 0.5, 0.0, 0.1117], ["Ga", 0.6667, 0.3333, 0.1117], ["Ga", 0.8333, 0.6667, 0.1117], ["Ga", 0.8333, 0.1667, 0.1117], ["N", 0.1667, 0.6667, 0.1255], ["N", 0.3333, 1.0, 0.1255], ["N", 0.1667, 0.1667, 0.1255], ["N", 0.3333, 0.5, 0.1255], ["N", 0.5, 0.8333, 0.1255], ["N", 0.5, 0.3333, 0.1255], ["N", 0.6667, 0.6667, 0.1255], ["N", 0.8333, 1.0, 0.1255], ["N", 0.6667, 0.1667, 0.1255], ["N", 0.8333, 0.5, 0.1255], ["N", 0.0, 0.8333, 0.1255], ["N", 1.0, 0.3333, 0.1255], ["Ga", 0.1667, 0.6667, 0.1676], ["Ga", 0.3333, 1.0, 0.1676], ["Ga", 0.1667, 0.1667, 0.1676], ["Ga", 0.3333, 0.5, 0.1676], ["Ga", 0.5, 0.8333, 0.1676], ["Ga", 0.5, 0.3333, 0.1676], ["Ga", 0.6667, 0.6667, 0.1676], ["Ga", 0.8333, 1.0, 0.1676], ["Ga", 0.6667, 0.1667, 0.1676], ["Ga", 0.8333, 0.5, 0.1676], ["Ga", 0.0, 0.8333, 0.1676], ["Ga", 1.0, 0.3333, 0.1676], ["N", 0.0, 0.5, 0.1814], ["N", 0.1667, 0.8333, 0.1814], ["N", 0.0, 0.0, 0.1814], ["N", 0.1667, 0.3333, 0.1814], ["N", 0.3333, 0.6667, 0.1814], ["N", 0.3333, 0.1667, 0.1814], ["N", 0.5, 0.5, 0.1814], ["N", 0.6667, 0.8333, 0.1814], ["N", 0.5, 0.0, 0.1814], ["N", 0.6667, 0.3333, 0.1814], ["N", 0.8333, 0.6667, 0.1814], ["N", 0.8333, 0.1667, 0.1814], ["Ga", 0.0, 0.5, 0.2235], ["Ga", 0.1667, 0.8333, 0.2235], ["Ga", 0.0, 0.0, 0.2235], ["Ga", 0.1667, 0.3333, 0.2235], ["Ga", 0.3333, 0.6667, 0.2235], ["Ga", 0.3333, 0.1667, 0.2235], ["Ga", 0.5, 0.5, 0.2235], ["Ga", 0.6667, 0.8333, 0.2235], ["Ga", 0.5, 0.0, 0.2235], ["Ga", 0.6667, 0.3333, 0.2235], ["Ga", 0.8333, 0.6667, 0.2235], ["Ga", 0.8333, 0.1667, 0.2235], ["N", 0.1667, 0.6667, 0.2372], ["N", 0.3333, 1.0, 0.2372], ["N", 0.1667, 0.1667, 0.2372], ["N", 0.3333, 0.5, 0.2372], ["N", 0.5, 0.8333, 0.2372], ["N", 0.5, 0.3333, 0.2372], ["N", 0.6667, 0.6667, 0.2372], ["N", 0.8333, 1.0, 0.2372], ["N", 0.6667, 0.1667, 0.2372], ["N", 0.8333, 0.5, 0.2372], ["N", 0.0, 0.8333, 0.2372], ["N", 1.0, 0.3333, 0.2372], ["H", 0.3333, 1.0, 0.2592], ["H", 0.1667, 0.1667, 0.2592], ["H", 0.3333, 0.5, 0.2592], ["H", 0.5, 0.8333, 0.2592], ["H", 0.6667, 0.6667, 0.2592], ["H", 0.6667, 0.1667, 0.2592], ["H", 0.8333, 0.5, 0.2592], ["H", 0.0, 0.8333, 0.2592], ["H", 1.0, 0.3333, 0.2592], ["Al", 0.0291, 0.7663, 0.8851], ["O", 0.4553, 0.3229, 0.9078], ["O", 0.4184, 0.5221, 0.8735], ["O", 0.1629, 0.3474, 0.6449], ["Si", 0.8555, 0.1609, 0.7594], ["Al", 0.318, 0.8205, 0.655], ["O", 0.3413, 0.7833, 0.9164], ["O", 0.609, 0.7949, 0.8304], ["Al", 0.1426, 0.4255, 0.7508], ["O", 0.7091, 0.7119, 0.8734], ["Al", 0.9222, 0.4653, 0.7005], ["O", 0.3276, 0.1996, 0.8628], ["Al", 0.1773, 0.6774, 0.9409], ["O", 0.6875, 0.4306, 0.7848], ["O", 0.7091, 0.9699, 0.7604], ["O", 0.7991, 0.1421, 0.9625], ["O", 0.5565, 0.752, 0.7215], ["O", 0.3211, 0.8488, 0.6935], ["O", 0.6227, 0.2237, 0.8267], ["O", 0.1822, 0.8428, 0.9588], ["Al", 0.3675, 0.7236, 0.719], ["Al", 0.7331, 0.5723, 0.8773], ["Al", 0.5684, 0.0364, 0.7622], ["Al", 0.2726, 0.3625, 0.8113], ["Si", 0.9611, 0.1284, 0.8133], ["O", 0.7362, 0.1981, 0.7716], ["O", 0.6483, 0.8533, 0.6433], ["O", 0.3473, 0.151, 0.9602], ["O", 0.1945, 0.8284, 0.8698], ["O", 0.7901, 0.2433, 0.8758], ["O", 0.0785, 0.7616, 0.8194], ["O", 0.4716, 0.973, 0.9617], ["O", 0.1603, 0.8302, 0.7457], ["O", 0.5419, 0.9636, 0.7986], ["O", 0.3229, 0.1855, 0.6409], ["Al", 0.9944, 0.6749, 0.6604], ["O", 0.5098, 0.7016, 0.7755], ["O", 0.5377, 0.9986, 0.867], ["Al", 0.3626, 0.877, 0.8839], ["O", 0.7034, 0.3858, 0.958], ["Al", 0.4464, 0.6556, 0.8498], ["O", 0.7828, 0.3829, 0.727], ["O", 0.1653, 0.8125, 0.6418], ["O", 0.9648, 0.3507, 0.757], ["O", 0.4465, 0.495, 0.7374], ["O", 0.302, 0.5676, 0.6953], ["Al", 0.2888, 0.1167, 0.8277], ["O", 0.4841, 0.9623, 0.6428], ["O", 0.9676, 0.1411, 0.7782], ["O", 0.7157, 0.6766, 0.7545], ["O", 0.019, 0.5319, 0.9597], ["Al", 0.3088, 0.1534, 0.8999], ["O", 0.8571, 0.1275, 0.7246], ["O", 0.3051, 0.6618, 0.644], ["O", 0.0379, 0.9843, 0.9634], ["O", 0.3268, 0.3082, 0.6836], ["O", 0.4885, 0.1591, 0.6875], ["Al", 0.4465, 0.3848, 0.872], ["O", 0.9431, 0.5851, 0.769], ["O", 0.5379, 0.4958, 0.6449], ["O", 0.8401, 0.6956, 0.811], ["O", 0.0377, 0.8345, 0.6859], ["Al", 0.7707, 0.8512, 0.85], ["O", 0.616, 0.9865, 0.691], ["O", 0.8174, 0.9949, 0.8741], ["O", 0.8749, 0.9511, 0.8174], ["Si", 0.6411, 0.9859, 0.6553], ["O", 0.0032, 0.3694, 0.6884], ["Al", 0.0148, 0.8289, 0.9461], ["Al", 0.9646, 0.9427, 0.6773], ["Al", 0.3292, 0.61, 0.7881], ["O", 0.848, 0.5373, 0.6796], ["Al", 0.5847, 0.3567, 0.817], ["O", 0.3266, 0.6847, 0.9619], ["O", 0.1317, 0.2828, 0.9608], ["O", 0.165, 0.3295, 0.7249], ["Al", 0.345, 0.0051, 0.9466], ["Al", 0.2447, 0.7987, 0.8324], ["O", 0.0836, 0.6281, 0.6991], ["Al", 0.4732, 0.016, 0.7078], ["Al", 0.6049, 0.2933, 0.7132], ["O", 0.3557, 0.752, 0.854], ["O", 0.9021, 0.6182, 0.8654], ["O", 0.236, 0.6166, 0.7495], ["O", 0.2493, 0.7091, 0.7986], ["Al", 0.8059, 0.283, 0.8396], ["O", 0.3636, 0.5439, 0.8206], ["O", 0.9813, 0.8944, 0.8599], ["Si", 0.7539, 0.0114, 0.9423], ["Al", 0.1594, 0.4996, 0.6638], ["Al", 0.1362, 0.7012, 0.7691], ["O", 0.1391, 0.0287, 0.8085], ["O", 0.5198, 0.497, 0.9588], ["Al", 0.8693, 0.5363, 0.9402], ["Al", 0.8232, 0.3894, 0.7657], ["Al", 0.1382, 0.7994, 0.7097], ["O", 0.8125, 0.8879, 0.6957], ["O", 0.0625, 0.1219, 0.6885], ["Al", 0.7961, 0.6139, 0.7769], ["O", 0.8968, 0.0379, 0.9266], ["Al", 0.4754, 0.8313, 0.9432], ["Al", 0.3339, 0.4295, 0.7075], ["O", 0.6471, 0.8591, 0.9595], ["O", 0.6376, 0.9832, 0.9176], ["Al", 0.9596, 0.9843, 0.8922], ["O", 0.7702, 0.1295, 0.6438], ["O", 0.8913, 0.4411, 0.8215], ["O", 0.3492, 0.9926, 0.8277], ["O", 0.6387, 0.3391, 0.6435], ["Al", 0.7075, 0.068, 0.8831], ["O", 0.8457, 0.6715, 0.6409], ["O", 0.4523, 0.8962, 0.7381], ["O", 0.1126, 0.2397, 0.8268], ["O", 0.3971, 0.2941, 0.8118], ["O", 0.9778, 0.8529, 0.9111], ["Al", 0.1839, 0.2003, 0.6589], ["Al", 0.4686, 0.2954, 0.665], ["O", 0.3456, 0.0204, 0.9089], ["Al", 0.0119, 0.2296, 0.7042], ["O", 0.2346, 0.4253, 0.7801], ["Al", 0.9997, 0.878, 0.821], ["Al", 0.5807, 0.4174, 0.9361], ["O", 0.0349, 0.6663, 0.9181], ["Al", 0.6993, 0.5133, 0.6606], ["O", 0.6083, 0.4392, 0.8524], ["O", 0.878, 0.6798, 0.9619], ["O", 0.0309, 0.5337, 0.6439], ["Si", 0.5636, 0.6488, 0.7459], ["Al", 0.0735, 0.1342, 0.9418], ["Al", 0.525, 0.0421, 0.8305], ["Al", 0.9249, 0.6066, 0.8283], ["O", 0.1374, 0.1227, 0.9073], ["O", 0.7338, 0.5169, 0.9133], ["O", 0.8404, 0.1595, 0.824], ["O", 0.5912, 0.4189, 0.6929], ["O", 0.5365, 0.1454, 0.7379], ["Al", 0.713, 0.9308, 0.7161], ["O", 0.0327, 0.0232, 0.6424], ["Al", 0.6282, 0.864, 0.7945]]}, "definitions": "The barrier for holes is the channel's valence edge less the insulator's, and that for electrons is the insulator's conduction edge less the channel's. By our own rule, the glass's valence edge passes over one filled level for every 20 anions, which in oxides usually puts it 0.2 to 0.7 eV under the highest, and with nitrogen can put it further. Its conduction edge passes over up to as many empty levels that are spread over fewer than ten atoms.", "notes_on_the_results": {"known_limit": "Against 12 measured cases on GaN and SiC, ten of this method's conduction edges were within about 0.8 eV, as often high as low. MgO's was about 3 eV too low, and that of an oxide of Al and Ti 1.5 eV too high. So a change in the barrier for electrons between insulators was no better than predicting none. "}, "run_times": ["r²SCAN and HSE06 on the channel's crystal (4 atoms): 11 s on 16 vCPUs (Intel Xeon).", "melt, quench and vibrations of the glass with PET-MAD, 6 runs (125 atoms): 2,697 to 4,099 s each on 4 vCPUs (AMD EPYC).", "r²SCAN relaxation of the glass in the DFT code, 6 runs (125 atoms): 99 to 333 s each on 16 vCPUs (AMD EPYC, Intel Xeon).", "levels of the glass in the DFT code, once with HSE06 and twice with dielectric-dependent PBE0, 6 runs (125 atoms): 133 to 356 s each on 16 vCPUs (AMD EPYC, Intel Xeon).", "melt and quench of the insulator on the channel with PET-MAD, 10 runs (307 atoms): 721 to 2,432 s each on 16 vCPUs (AMD EPYC, Intel Xeon).", "r²SCAN relaxation of the stack in the DFT code, 10 runs (397 atoms): 259 to 775 s each on 16 vCPUs (AMD EPYC, Intel Xeon)."]}